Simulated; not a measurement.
{"property": "binding energies and charge levels of a defect pair", "host": "θ-Al₂O₃", "formula": "Al2O3", "space_group": "C2/m", "defect": "N on a site of O next to a vacancy of Al", "symbol": "N_O–v_Al", "method": "The defects' values and the gaps are calculated by DFT, and not measured. The main ones are the hybrid HSE06's, with PBE0's and r²SCAN's beside them where those were obtained. The program is the DFT code, a plane-wave PAW code, at 420 eV, with one mean-value k-point in each supercell. In every functional the cell is held at r²SCAN's lattice, and the host's sites and the distances between them are r²SCAN's. At each charge r²SCAN relaxed many starts in the small cell (sites, bonds made or broken, spins and random moves), and the best of those in the main cell. HSE06 then relaxed the best few at the charges that might be stable, with further starts where a carrier might settle on one atom. PBE0, whose gap is wider, relaxed HSE06's lowest states again. Charged cells have Kumagai and Oba's correction (Phys. Rev. B 89, 195205), by our own code, with the static permittivity. Band edges are the perfect crystal's in the same functional, a hybrid's from a coarse mesh plus r²SCAN's change to a fine one, and they aren't shifted to the measured gap. As a check of the size, r²SCAN's lowest structures were relaxed again in the large cell. There is no spin–orbit coupling, dispersion term or vibrational energy. Each run's spin is collinear and fixed. Open shells with no net spin were tried only on dangling bonds in a covalent crystal, or where some moments had turned over by themselves. Holes on separate anions were mostly tried only with parallel spins, so their net spin is undecided.", "known_error": "Against 60 measured levels of pairs, most of them in Si and none a deep one in an oxide, this method's HSE06 missed by 0.09 eV on average and by at most 0.42, so close levels or spins may be in the wrong order, and 14 of the 60 came out metastable or at or beyond a band's edge. Against 18 measured binding energies HSE06 missed by 0.21 eV on average and by at most 0.74, nearly always binding too strongly. Other functionals' values weren't checked against measurements. Levels in wide-gap oxides and nitrides are probably less sure, since they move with the share of exact exchange. The large cell moved about 95% of r²SCAN's levels and bindings by 0.09 eV or less, though it tends to move a layered host's further. Searching 61 defects again, with three times the random moves, found a lower state in HSE06 for 5 of them, by 0.2 to 0.5 eV, and at 7 of 183 stable charges.", "definitions": "The two parts are nearest neighbours of their kinds of site, and an interstitial lies beside its partner or on an atom beside it. A binding energy is the separate parts' energy less the pair's, so it's positive where they attract. At a fixed charge the parts share it in the cheapest way that their counted states allow, which may leave a hole (h⁺) or an electron (e⁻) to the crystal. At a given Fermi level each has its own stable charge, and electrons come and go at that level. A neutral defect is the lowest of its neutral state and its charged ones with their carriers given to the crystal, at the band's edge or self-trapped. Each charge has the lowest sites, shape and spin that were found for it, so a level may join states on unlike sites. Levels are thermodynamic. Stable charges, structures and unlabelled values are HSE06's. A level at or just beyond an edge is of a localised state, and may lie inside the real gap, above all where HSE06's is too narrow. Another functional's values are for the same charges, from its own valence band, and may lie outside its own gap. They're left out where no such state was obtained in it, or its lowest isn't counted. A state isn't counted if a carrier has over 30% of its weight spread on the far half of the atoms, so shallow, hydrogen-like levels are missing, and such a donor or acceptor shows as charged across the gap. Nor is one in which the host breaks down at an extreme charge, by joining its anions with more holes than the parts bring or by further atoms leaving their sites, though most that have a milder charge's shape do count, as do most pairs with v_O at +2. Such states weren't searched in full. A state's energy is its cell's less the perfect cell's, with its electrons exchanged at the valence band's top and no reservoir for its atoms. Its nearest atoms are in Å from its middle. An atom's moment is the spin in its share of the cell, which can be a neighbour's dangling bond's. A small v is a vacancy.", "notes_with_values_in_HSE06_unless_they_name_another_method": ["Some of these results are doubtful; see the notes after them."], "band_gap_eV": {"HSE06": 6.57, "PBE0": 7.32, "r2SCAN": 5.55}, "binding_energies": {"at_fixed_charge": [{"reaction": "N_O(+3) + v_Al(+1) → N_O–v_Al(+4)", "binding_eV": {"HSE06": 6.42, "PBE0": 6.42}}, {"reaction": "N_O(+2) + v_Al(+1) → N_O–v_Al(+3)", "binding_eV": {"HSE06": 6.36, "PBE0": 6.37}}, {"reaction": "N_O(+1) + v_Al(+1) → N_O–v_Al(+2)", "doubt": "Undecided, since in HSE06 it would move by +0.6 eV with the rearranged states that aren't counted.", "binding_eV": {"HSE06": 5.38, "PBE0": 5.38}}, {"reaction": "N_O(+1) + v_Al(0) → N_O–v_Al(+1)", "binding_eV": {"HSE06": 4.46, "PBE0": 4.46, "r2SCAN": 4.26, "r2SCAN_in_the_large_cell": 4.18}}, {"reaction": "N_O(+1) + v_Al(-1) → N_O–v_Al(0)", "binding_eV": {"HSE06": 3.18, "PBE0": 3.18, "r2SCAN": 3.03, "r2SCAN_in_the_large_cell": 2.95}}, {"reaction": "N_O(0) + v_Al(-2) → N_O–v_Al(-2)", "binding_eV": {"HSE06": 1.04, "PBE0": 1.04, "r2SCAN": 0.98, "r2SCAN_in_the_large_cell": 0.95}}, {"reaction": "N_O(0) + v_Al(-3) → N_O–v_Al(-3)", "binding_eV": {"HSE06": -0.03, "PBE0": -0.03, "r2SCAN": -0.07, "r2SCAN_in_the_large_cell": -0.13}}, {"reaction": "N_O(-1) + v_Al(-3) → N_O–v_Al(-4)", "binding_eV": {"HSE06": -1.31, "PBE0": -1.32, "r2SCAN": -1.36, "r2SCAN_in_the_large_cell": -1.35}}], "by_fermi_level_in_HSE06": [{"fermi_level": "the valence band's top", "reaction": "N_O(+3) + v_Al(+2) + e⁻ → N_O–v_Al(+4)", "doubt": "Undecided, since in HSE06 it would move by -1.0 eV with the rearranged states that aren't counted.", "binding_eV": {"HSE06": 6.34}}, {"fermi_level": "mid-gap", "reaction": "N_O(-1) + v_Al(-3) → N_O–v_Al(-2) + 2 e⁻", "binding_eV": {"HSE06": -0.48}}, {"fermi_level": "the conduction band's bottom", "reaction": "N_O(-1) + v_Al(-3) → N_O–v_Al(-4)", "binding_eV": {"HSE06": -1.31}}], "between_neutral_defects_in_HSE06": {"binding_eV": {"HSE06": 3.31}, "with_their_carriers_in_the_crystal": []}}, "stable_charges_in_HSE06": [4, 3, 2, 1, 0, -2, -3, -4], "charge_transition_levels": [{"transition": "(+4/+3)", "above_valence_band_eV": {"HSE06": 0.46, "PBE0": 0.84, "r2SCAN": -0.47, "r2SCAN_in_the_large_cell": -0.46}, "below_conduction_band_in_HSE06_eV": 6.1}, {"transition": "(+3/+2)", "above_valence_band_eV": {"HSE06": 1.55, "PBE0": 1.95, "r2SCAN": 0.48, "r2SCAN_in_the_large_cell": 0.57}, "below_conduction_band_in_HSE06_eV": 5.02}, {"transition": "(+2/+1)", "above_valence_band_eV": {"HSE06": 1.78, "PBE0": 2.17, "r2SCAN": 0.79, "r2SCAN_in_the_large_cell": 0.75}, "below_conduction_band_in_HSE06_eV": 4.79}, {"transition": "(+1/0)", "above_valence_band_eV": {"HSE06": 2.45, "PBE0": 2.84, "r2SCAN": 1.69, "r2SCAN_in_the_large_cell": 1.66}, "below_conduction_band_in_HSE06_eV": 4.12}, {"transition": "(0/-2)", "above_valence_band_eV": {"HSE06": 2.66, "PBE0": 3.06, "r2SCAN": 1.74, "r2SCAN_in_the_large_cell": 1.7}, "below_conduction_band_in_HSE06_eV": 3.91}, {"transition": "(-2/-3)", "above_valence_band_eV": {"HSE06": 3.47, "PBE0": 3.87, "r2SCAN": 2.64, "r2SCAN_in_the_large_cell": 2.78}, "below_conduction_band_in_HSE06_eV": 3.1}, {"transition": "(-3/-4)", "above_valence_band_eV": {"HSE06": 3.94, "PBE0": 4.35, "r2SCAN": 3.19, "r2SCAN_in_the_large_cell": 3.12}, "below_conduction_band_in_HSE06_eV": 2.63}], "levels_of_metastable_charges_between": [{"transition": "(0/-1)", "above_valence_band_eV": {"HSE06": 2.89, "r2SCAN": 2.07}, "below_conduction_band_in_HSE06_eV": 3.68}, {"transition": "(-1/-2)", "above_valence_band_eV": {"HSE06": 2.44, "r2SCAN": 1.4}, "below_conduction_band_in_HSE06_eV": 4.13}], "parts_alone": {"N_O": {"stable_charges_in_HSE06": [3, 2, 1, 0, -1], "charge_transition_levels": [{"transition": "(+3/+2)", "above_valence_band_eV": {"HSE06": 0.41, "PBE0": 0.79, "r2SCAN": -0.63, "r2SCAN_in_the_large_cell": -0.67}, "below_conduction_band_in_HSE06_eV": 6.16}, {"transition": "(+2/+1)", "above_valence_band_eV": {"HSE06": 0.57, "PBE0": 0.96, "r2SCAN": -0.34, "r2SCAN_in_the_large_cell": -0.33}, "below_conduction_band_in_HSE06_eV": 6.0}, {"transition": "(+1/0)", "above_valence_band_eV": {"HSE06": 1.3, "PBE0": 1.69, "r2SCAN": 0.27, "r2SCAN_in_the_large_cell": 0.28}, "below_conduction_band_in_HSE06_eV": 5.27}, {"transition": "(0/-1)", "above_valence_band_eV": {"HSE06": 2.65, "PBE0": 3.05, "r2SCAN": 1.9, "r2SCAN_in_the_large_cell": 1.9}, "below_conduction_band_in_HSE06_eV": 3.92}]}, "v_Al": {"stable_charges_in_HSE06": [2, 1, 0, -1, -2, -3], "charge_transition_levels": [{"transition": "(+2/+1)", "above_valence_band_eV": {"HSE06": 0.08, "PBE0": 0.46}, "below_conduction_band_in_HSE06_eV": 6.49}, {"transition": "(+1/0)", "above_valence_band_eV": {"HSE06": 0.86, "PBE0": 1.25}, "below_conduction_band_in_HSE06_eV": 5.71}, {"transition": "(0/-1)", "above_valence_band_eV": {"HSE06": 1.17, "PBE0": 1.55, "r2SCAN": 0.45, "r2SCAN_in_the_large_cell": 0.44}, "below_conduction_band_in_HSE06_eV": 5.4}, {"transition": "(-1/-2)", "above_valence_band_eV": {"HSE06": 1.88, "PBE0": 2.29, "r2SCAN": 1.16, "r2SCAN_in_the_large_cell": 1.11}, "below_conduction_band_in_HSE06_eV": 4.69}, {"transition": "(-2/-3)", "above_valence_band_eV": {"HSE06": 2.4, "PBE0": 2.8, "r2SCAN": 1.58, "r2SCAN_in_the_large_cell": 1.7}, "below_conduction_band_in_HSE06_eV": 4.16}]}}, "states": [{"method": "HSE06", "charge": 4, "stable_for_fermi_levels_eV": [0.0, 0.46], "net_spin_μB": 0, "structure": "One N lies 0.41 Å from a 4-fold site of Al, with 3 O at 1.20 to 1.26 Å. A 3-fold site of O is empty, 2.12 Å from the N. Of the host's other atoms, these have drawn together: Al–O from 3.21 to 2.07 Å. Of the host's other atoms, these have drawn apart: O–Al from 1.75 to 2.49 Å, O–Al from 1.87 to 2.83 Å and O–Al from 1.87 to 2.65 Å.", "energy_eV": {"HSE06": 726.469}, "of_which_Kumagai_Oba_correction_eV": 2.511, "nearest_atoms": ["N 0.14 -0.03 1.05", "O 0.57 1.01 0.62", "O 0.71 -1.10 0.73", "O -0.84 -0.06 1.83", "Al 0.24 1.66 -2.44", "Al 0.23 -1.62 -2.43", "O 0.36 0.02 -3.46", "O -1.59 1.41 -2.73", "Al -0.37 3.31 0.47"], "next_state_found": {"method": "HSE06", "higher_by_eV": {"HSE06": 0.04}, "net_spin_μB": 0, "structure": "One N lies 0.40 Å from a 4-fold site of Al, with 3 O at 1.23 to 1.24 Å. A 3-fold site of O is empty, 2.12 Å from the N. Of the host's other atoms, these have drawn apart: Al–O from 1.87 to 2.70 Å and Al–O from 1.87 to 2.70 Å."}}, {"method": "HSE06", "charge": 3, "stable_for_fermi_levels_eV": [0.46, 1.55], "net_spin_μB": 1, "structure": "One N lies 0.33 Å from a 4-fold site of Al, with 3 O at 1.31 to 1.33 Å. A 3-fold site of O is empty, 2.03 Å from the N. Of the host's other atoms, these have drawn apart: Al–O from 1.87 to 2.47 Å and Al–O from 1.87 to 2.47 Å. Its largest moments, in μB, are 0.49 on N, 0.16 on O, 0.16 on O and 0.13 on O.", "energy_eV": {"HSE06": 726.934}, "of_which_Kumagai_Oba_correction_eV": 1.401, "nearest_atoms": ["N -0.13 0.00 -1.01", "O -0.83 -1.10 -0.88", "O -0.83 1.10 -0.88", "O 0.85 0.00 -1.90", "Al -0.24 -1.63 2.38", "Al -0.24 1.64 2.38", "O -0.36 0.01 3.41"], "next_state_found": {"method": "HSE06", "higher_by_eV": {"HSE06": 0.11}, "net_spin_μB": 1, "structure": "One N lies 0.66 Å from a 4-fold site of Al, with 3 O at 1.31 Å. A 3-fold site of O is empty, 2.41 Å from the N. Of the host's other atoms, these have drawn apart: Al–O from 1.87 to 2.50 Å and Al–O from 1.87 to 2.50 Å. Its largest moments, in μB, are 0.52 on N, 0.15 on O, 0.15 on O and 0.12 on O."}}, {"method": "HSE06", "charge": 2, "stable_for_fermi_levels_eV": [1.55, 1.78], "net_spin_μB": 0, "structure": "One Al lies between the sites, with 6 O at 1.80 to 2.26 Å. One N lies between the sites, with 2 O at 1.22 to 1.31 Å and 1 Al at 2.15 Å. A 4-fold site of Al is empty, 1.95 Å from the Al and 1.14 Å from the N. A 4-fold site of Al is empty, 1.56 Å from the Al and 4.19 Å from the N. A 3-fold site of O is empty, 3.31 Å from the Al and 5.86 Å from the N. Those two atoms are 2.75 Å apart.", "energy_eV": {"HSE06": 728.483}, "of_which_Kumagai_Oba_correction_eV": 0.378, "nearest_atoms": ["Al -0.27 0.16 0.19", "N 1.43 -0.61 2.22", "O 1.23 0.02 3.24", "O 1.77 0.07 1.15", "O 0.32 -1.20 -0.93", "O 0.32 1.52 -0.92", "O -0.43 1.51 1.50", "O -2.07 0.16 0.05", "O -0.50 -1.26 1.45", "Al -0.72 -1.48 -4.34", "Al 0.61 -2.58 1.89", "Al -0.71 1.81 -4.34", "O 3.59 -1.30 2.44", "O -0.60 0.15 -5.38", "O 0.98 -2.77 3.62"], "next_state_found": {"method": "HSE06", "higher_by_eV": {"HSE06": 0.27}, "net_spin_μB": 0, "structure": "One Al lies between the sites, with 6 O at 1.82 to 2.08 Å. One Al lies between the sites, with 6 O at 1.80 to 2.24 Å. One N lies between the sites, with 2 O at 1.22 to 1.31 Å and 1 Al at 2.16 Å. A 4-fold site of Al is empty, 4.44 Å from the Al, 1.90 Å from the Al and 1.15 Å from the N. A 4-fold site of Al is empty, 1.62 Å from the Al, 4.43 Å from the Al and 5.87 Å from the N. A 4-fold site of O is empty, 3.42 Å from the Al and 6.18 Å from the Al. A 4-fold site of Al is empty, 1.87 Å from the Al, 1.62 Å from the Al and 4.22 Å from the N."}}, {"method": "HSE06", "charge": 1, "stable_for_fermi_levels_eV": [1.78, 2.45], "net_spin_μB": 1, "structure": "One Al lies between the sites, with 6 O at 1.85 to 2.00 Å. One N lies 0.98 Å from a 4-fold site of Al, with 1 O at 1.18 Å. A 4-fold site of Al is empty, 1.64 Å from the Al and 4.35 Å from the N. A 3-fold site of O is empty, 3.38 Å from the Al and 6.07 Å from the N. The two empty sites are 1.75 Å apart. Those two atoms are 2.74 Å apart. Its largest moments, in μB, are 0.71 on N and 0.17 on O.", "energy_eV": {"HSE06": 730.264}, "of_which_Kumagai_Oba_correction_eV": -0.011, "nearest_atoms": ["Al 0.11 0.13 0.58", "N 1.36 -0.35 2.97", "O 1.11 0.01 4.06", "O 0.46 -1.26 -0.60", "O 0.46 1.49 -0.64", "O -1.80 0.10 0.47", "O -0.19 1.48 1.89", "O -0.18 -1.26 1.93", "O 2.10 0.13 0.79", "Al -0.56 -1.53 -3.96", "Al -0.56 1.77 -3.95", "O -0.44 0.11 -5.01", "O 3.63 -1.33 2.81", "Al 0.80 -2.70 2.29"], "next_state_found": {"method": "HSE06", "higher_by_eV": {"HSE06": 0.77}, "net_spin_μB": 1, "structure": "One Al lies between the sites, with 6 O at 1.84 to 2.24 Å. One N lies between the sites, with 2 O at 1.34 to 1.39 Å and 1 Al at 2.08 Å. A 4-fold site of Al is empty, 1.88 Å from the Al and 1.18 Å from the N. A 4-fold site of Al is empty, 1.63 Å from the Al and 4.26 Å from the N. A 3-fold site of O is empty, 3.38 Å from the Al and 5.94 Å from the N. Those two atoms are 2.76 Å apart. Its largest moments, in μB, are 0.68 on N and 0.16 on O."}}, {"method": "HSE06", "charge": 0, "stable_for_fermi_levels_eV": [2.45, 2.66], "net_spin_μB": 2, "structure": "One Al lies between the sites, with 6 O at 1.89 to 1.97 Å. One N lies between the sites, with 1 O at 1.26 Å and 1 Al at 2.30 Å. A 4-fold site of Al is empty, 1.75 Å from the Al and 2.07 Å from the N. A 4-fold site of Al is empty, 1.74 Å from the Al and 5.46 Å from the N. A 3-fold site of O is empty, 3.48 Å from the Al. Those two atoms are 3.75 Å apart. Its largest moments, in μB, are 1.39 on N and 0.35 on O.", "energy_eV": {"HSE06": 732.713}, "of_which_Kumagai_Oba_correction_eV": 0, "nearest_atoms": ["Al -0.21 0.00 0.04", "N 1.92 0.00 3.12", "O 0.72 -0.02 3.49", "O 0.12 -1.37 -1.22", "O 0.12 1.37 -1.22", "O -0.54 -1.39 1.28", "O -0.55 1.39 1.28", "O -2.15 0.01 -0.16", "O 1.76 0.00 0.25", "Al -0.90 1.65 -4.58", "Al -0.90 -1.65 -4.60", "Al 3.60 1.40 3.84", "O 3.40 1.51 2.09", "Al 3.62 -1.45 3.85", "O 3.40 -1.51 2.10", "O -0.78 -0.01 -5.65", "O 2.34 1.46 5.17", "O 2.34 -1.49 5.16", "Al 0.46 1.53 4.64"], "next_state_found": {"method": "HSE06", "higher_by_eV": {"HSE06": 0.73}, "net_spin_μB": 2, "structure": "One Al lies between the sites, with 5 O at 1.82 to 1.94 Å and 1 N at 2.34 Å. One Al lies between the sites, with 5 O at 1.77 to 2.13 Å. One N lies 0.88 Å from a 3-fold site of O, with 1 O at 1.23 Å and 1 Al at 2.00 Å. A 4-fold site of Al is empty, 1.82 Å from the Al, 4.65 Å from the Al and 1.18 Å from the N. A 4-fold site of Al is empty, 1.68 Å from the Al, 2.08 Å from the Al and 3.78 Å from the N. A 4-fold site of Al is empty, 4.25 Å from the Al, 1.43 Å from the Al and 6.06 Å from the N. Of the host's other atoms, these have drawn apart: Al–O from 1.87 to 2.79 Å. Its largest moments, in μB, are 1.13 on N and 0.61 on O."}}, {"method": "HSE06", "charge": -1, "stable_for_fermi_levels_eV": null, "net_spin_μB": 1, "structure": "One Al lies between the sites, with 5 O at 1.82 to 1.97 Å and 1 N at 2.02 Å. One Al lies between the sites, with 6 O at 1.79 to 2.32 Å. One N lies 0.67 Å from a 3-fold site of O, with 1 O at 1.34 Å and 2 Al at 1.89 to 2.02 Å. A 4-fold site of Al is empty, 1.64 Å from the Al, 4.55 Å from the Al and 1.24 Å from the N. A 4-fold site of Al is empty, 1.85 Å from the Al, 1.97 Å from the Al and 3.60 Å from the N. A 4-fold site of Al is empty, 4.39 Å from the Al, 1.53 Å from the Al and 5.95 Å from the N. Of the host's other atoms, these have drawn apart: Al–O from 1.87 to 2.78 Å. Its largest moments, in μB, are 0.58 on N and 0.31 on O.", "energy_eV": {"HSE06": 735.6}, "of_which_Kumagai_Oba_correction_eV": 0.295}, {"method": "HSE06", "charge": -2, "stable_for_fermi_levels_eV": [2.66, 3.47], "net_spin_μB": 2, "structure": "One Al lies between the sites, with 6 O at 1.84 to 1.96 Å. One Al lies between the sites, with 6 O at 1.81 to 2.08 Å. One N lies on a 3-fold site of O, with 2 Al at 1.93 Å and 1 O at 2.44 Å. A 4-fold site of Al is empty, 1.68 Å from the Al, 4.51 Å from the Al and 1.86 Å from the N. A 4-fold site of Al is empty, 4.39 Å from the Al and 1.57 Å from the Al. A 4-fold site of Al is empty, 1.80 Å from the Al, 1.93 Å from the Al and 5.33 Å from the N. Its largest moments, in μB, are 1.74 on N.", "energy_eV": {"HSE06": 738.04}, "of_which_Kumagai_Oba_correction_eV": 0.984, "nearest_atoms": ["Al -0.63 -0.01 0.60", "Al 0.12 0.01 -2.35", "N 0.43 -0.01 3.97", "O -0.30 1.30 -0.80", "O -0.30 -1.31 -0.80", "O 1.76 0.00 -1.60", "O -0.97 1.40 1.74", "O 0.32 -1.43 -3.49", "O -0.97 -1.43 1.74", "O 0.32 1.44 -3.49", "O 1.28 0.00 0.83", "O -1.65 0.01 -2.87", "O -2.57 -0.01 0.34", "Al 0.11 -1.59 5.02", "Al 0.10 1.56 5.04", "O 2.78 0.01 -4.69", "O -0.04 0.01 6.36"], "next_state_found": {"method": "HSE06", "higher_by_eV": {"HSE06": 0.72}, "net_spin_μB": 0, "structure": "One Al lies between the sites, with 5 O at 1.81 to 2.01 Å and 1 N at 1.91 Å. One N lies 0.64 Å from a 3-fold site of O, with 1 O at 1.60 Å and 3 Al at 1.84 to 1.96 Å. A 4-fold site of Al is empty, 1.82 Å from the Al and 2.89 Å from the N. A 4-fold site of Al is empty, 1.71 Å from the Al and 1.94 Å from the N. The two empty sites are 3.49 Å apart. Those two atoms are 1.91 Å apart."}}, {"method": "HSE06", "charge": -3, "stable_for_fermi_levels_eV": [3.47, 3.94], "net_spin_μB": 1, "structure": "One Al lies between the sites, with 6 O at 1.84 to 1.97 Å. One Al lies between the sites, with 6 O at 1.80 to 2.08 Å. One N lies 0.65 Å from a 3-fold site of O, with 4 Al at 1.92 to 2.47 Å and 2 O at 2.46 to 2.48 Å. A 4-fold site of Al is empty, 1.68 Å from the Al, 4.51 Å from the Al and 2.19 Å from the N. A 4-fold site of Al is empty, 4.39 Å from the Al and 1.58 Å from the Al. A 4-fold site of Al is empty, 1.81 Å from the Al, 1.92 Å from the Al and 5.68 Å from the N. Its largest moments, in μB, are 0.89 on N.", "energy_eV": {"HSE06": 741.507}, "of_which_Kumagai_Oba_correction_eV": 1.735, "nearest_atoms": ["Al -0.72 0.00 0.58", "Al 0.01 0.01 -2.38", "N 0.93 0.00 4.08", "O -0.40 -1.30 -0.82", "O -0.41 1.31 -0.82", "O 1.66 0.00 -1.64", "O -1.07 1.40 1.72", "O -1.06 -1.43 1.72", "O 0.21 -1.42 -3.51", "O 0.21 1.45 -3.51", "O -1.75 0.01 -2.90", "O 1.19 0.00 0.78", "O -2.68 0.00 0.31", "Al 0.09 -1.47 4.98", "Al 0.08 1.45 5.00", "O 2.69 -0.01 -4.71", "Al 2.94 1.38 4.33", "O 1.87 -1.53 5.76", "Al 2.95 -1.39 4.33", "O 1.87 1.54 5.77", "O -0.14 0.00 6.41"], "next_state_found": {"method": "HSE06", "higher_by_eV": {"HSE06": 0.1}, "net_spin_μB": 1, "structure": "One Al lies between the sites, with 5 O at 1.85 to 1.97 Å and 1 N at 1.95 Å. One Al lies between the sites, with 6 O at 1.84 to 2.03 Å. One N lies on a 4-fold site of O, with 4 Al at 1.95 to 1.97 Å and 1 O at 2.35 Å. A 4-fold site of Al is empty, 1.71 Å from the Al, 4.45 Å from the Al and 1.83 Å from the N. A 4-fold site of Al is empty, 1.78 Å from the Al, 1.86 Å from the Al and 3.21 Å from the N. A 4-fold site of Al is empty, 4.39 Å from the Al, 1.63 Å from the Al and 4.13 Å from the N. Its largest moments, in μB, are 0.74 on N and 0.18 on O."}}, {"method": "HSE06", "charge": -4, "stable_for_fermi_levels_eV": [3.94, 6.57], "net_spin_μB": 0, "structure": "One Al lies between the sites, with 1 N at 1.86 Å and 5 O at 1.90 to 1.98 Å. One Al lies between the sites, with 5 O at 1.84 to 2.21 Å and 1 N at 1.97 Å. One N lies on a 3-fold site of O, with 4 Al at 1.79 to 1.97 Å. One Al lies between the sites, with 6 O at 1.79 to 2.12 Å. A 4-fold site of Al is empty, 4.38 Å from the Al and 5.85 Å from the N. A 4-fold site of Al is empty, 1.78 Å from the Al, 4.46 Å from the Al and 3.25 Å from the N. A 4-fold site of Al is empty, 4.31 Å from the Al, 1.62 Å from the Al and 3.28 Å from the N. A 4-fold site of Al is empty, 1.71 Å from the Al, 1.88 Å from the Al and 1.67 Å from the N.", "energy_eV": {"HSE06": 745.442}, "of_which_Kumagai_Oba_correction_eV": 3.279, "nearest_atoms": ["Al 0.04 0.15 -0.13", "Al -0.70 0.08 2.68", "N -0.31 -1.13 1.18", "Al 0.81 0.18 -3.08", "O 0.38 -1.13 -1.52", "O 0.38 1.51 -1.48", "O 2.44 0.19 -2.32", "O -2.40 0.21 1.98", "O -0.30 1.57 1.10", "O -0.91 1.59 3.82", "Al 0.69 -2.58 1.47", "O 1.00 -1.26 -4.20", "O 0.99 1.64 -4.19", "O -0.92 -1.30 3.91", "O -1.92 0.22 -0.47", "O -0.95 0.19 -3.59", "Al -2.14 -1.25 0.86", "O 2.00 0.20 0.09", "O 1.07 0.16 3.28", "O 3.41 0.23 -5.39", "O -3.33 0.13 5.07"], "next_state_found": {"method": "HSE06", "higher_by_eV": {"HSE06": 0.06}, "net_spin_μB": 0, "structure": "One Al lies between the sites, with 5 O at 1.86 to 2.01 Å and 1 N at 1.89 Å. One Al lies between the sites, with 5 O at 1.86 to 2.10 Å and 1 N at 1.94 Å. One N lies on a 3-fold site of O, with 4 Al at 1.78 to 1.94 Å. A 4-fold site of Al is empty, 1.71 Å from the Al, 4.43 Å from the Al and 3.25 Å from the N. A 4-fold site of Al is empty, 1.78 Å from the Al, 1.86 Å from the Al and 1.65 Å from the N. A 4-fold site of Al is empty, 4.36 Å from the Al, 1.64 Å from the Al and 3.25 Å from the N."}}], "search": {"charges_tried": [-6, -5, -4, -3, -2, -1, 0, 1, 2, 3, 4, 5, 6], "r2SCAN_relaxations_in_the_small_cell": 1030, "r2SCAN_relaxations_in_the_main_cell": 98, "HSE06_relaxations": 60}, "host_crystal": {"lattice": "relaxed in r²SCAN", "primitive_cell_Å": ["0.0000 2.9092 0.0000", "-1.3529 0.0000 5.4543", "5.9033 -1.4546 -0.0127"], "atoms_Å": ["Al 0.6674 0.0000 1.6106", "Al 3.8830 1.4546 3.8310", "Al 3.7904 0.0000 0.9883", "Al 0.7599 1.4546 4.4533", "O 1.0732 0.0000 3.3170", "O 3.4771 1.4546 2.1246", "O 1.9574 0.0000 0.3608", "O 2.5929 1.4546 5.0808", "O 4.8216 0.0000 4.1177", "O -0.2713 1.4546 1.3239"], "static_permittivity_in_r2SCAN_xx_yy_zz": [8.1, 8.5, 8.4], "supercells": {"small": {"atoms": 100, "nearest_image_Å": 10.2}, "main": {"atoms": 190, "nearest_image_Å": 12.9, "matrix": [[4, -1, 0], [1, -1, -2], [3, 2, 1]], "k_point": [0.188, 0.353, 0.25]}, "large": {"atoms": 380, "nearest_image_Å": 16.2}}}, "notes_on_the_results": {"notes_with_values_in_HSE06_unless_they_name_another_method": ["N_O–v_Al(+4) has a charge correction of 2.5 eV, so its energy is less sure.", "N_O–v_Al(+4) fits a point charge poorly, so its correction may be off by 0.2 eV, by a rough estimate.", "N_O–v_Al(+2) is metastable: in r²SCAN the same atoms are 0.92 eV lower as another defect, which isn't counted and wasn't itself searched. There: One N lies on a 4-fold site of Al, with 2 O at 1.32 Å. A 3-fold site of O is empty, 1.70 Å from the N.", "N_O–v_Al(+2) is metastable: in HSE06 the same atoms are 0.74 eV lower as another defect, which isn't counted and wasn't itself searched. There: One N lies on a 4-fold site of Al, with 3 O at 1.40 to 1.49 Å. A 3-fold site of O is empty, 1.84 Å from the N.", "N_O–v_Al(-3) fits a point charge poorly, so its correction may be off by 0.2 eV, by a rough estimate.", "N_O–v_Al(-4) has a charge correction of 3.3 eV, so its energy is less sure.", "N_O–v_Al(-4) fits a point charge poorly, so its correction may be off by 0.3 eV, by a rough estimate.", "In r²SCAN, at some Fermi levels, the atoms of N_O–v_Al are lower as another defect of charge +2, which isn't counted. There: One N lies on a 4-fold site of Al, with 2 O at 1.32 Å. A 3-fold site of O is empty, 1.70 Å from the N.", "N_O(+4) has a state in which atoms of the host have joined or left their sites, which isn't counted, whether the host or a guest holds the further holes. It would lie under the less positive charges for a Fermi level below 0.47 eV.", "N_O(+5) has a state in which atoms of the host have joined or left their sites, which isn't counted, whether the host or a guest holds the further holes. It would lie under the less positive charges for a Fermi level below 0.30 eV.", "v_Al(+2) is metastable: in r²SCAN the same atoms are 0.39 eV lower as another defect, which isn't counted and wasn't itself searched. There: One O lies 0.40 Å from a 4-fold site of Al, with 2 O at 1.38 to 1.43 Å. A 3-fold site of O is empty, 1.81 Å from the O. Of the host's other atoms, these have drawn together: Al–O from 3.21 to 2.02 Å. Its largest moments, in μB, are 0.37 on O, 0.29 on O and 0.16 on O.", "v_Al(+2) has another spin within 0.1 eV, so its spin is undecided.", "v_Al(+2) has more bonds between the host's anions than at -3, so its further holes may be held by the rearranged host as much as by the defect.", "v_Al(+1) has more bonds between the host's anions than at -3, so its further holes may be held by the rearranged host as much as by the defect.", "v_Al(0) has another spin within 0.1 eV, so its spin is undecided.", "v_Al(-3) fits a point charge poorly, so its correction may be off by 0.2 eV, by a rough estimate.", "v_Al(+2) has a state in which atoms of the host have joined or left their sites to take the further holes, which isn't counted. It would lie under the less positive charges for a Fermi level below 0.49 eV. The state that is given lies 0.40 eV above it."]}, "run_times": ["search of many r²SCAN relaxations, four at a time, in the small cell, 17 runs (99 to 100 atoms): 795 to 2,860 s each on 16 vCPUs (AMD EPYC).", "r²SCAN relaxation, in the main cell, 99 runs: 33 to 409 s each on 8 vCPUs (AMD EPYC, Intel Xeon).", "HSE06 band edges, in the primitive cell (10 atoms): 11 s on 32 vCPUs (AMD EPYC).", "r²SCAN band edges, in the primitive cell, 2 runs (10 atoms): 6 to 38 s each on 32 vCPUs (AMD EPYC).", "HSE06 relaxation, in the main cell, 61 runs: 5 to 22 s each on one H100.", "r²SCAN relaxation, in the large cell, 9 runs: 4 to 11 s each on one H100.", "PBE0 relaxation, in the main cell, 9 runs: 5 to 10 s each on one H100.", "PBE0 band edges, in the primitive cell (10 atoms): 12 s on 32 vCPUs (AMD EPYC)."]}